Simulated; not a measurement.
{"formula": "Na2MoO4", "space_group": "Fd-3m", "property": "spin–orbit splittings at the band edges", "method": {"name": "r²SCAN with spin–orbit coupling", "program": "dft", "known_error": "In our tests on 11 semiconductors with no atom heavier than tellurium, r²SCAN's split-off energies were typically 5% under the measured ones (in Carrier and Wei, arXiv:cond-mat/0403409), while its gaps are usually too narrow, and its spin splittings have had only one test against measurement (Sakano et al., arXiv:1205.3005)."}, "notes": ["The bands, and so the gap, were made self-consistent with spin–orbit coupling, with no atom moved.", "The crystal has an inversion, which with time reversal keeps every level twofold, so no band's spins are split.", "Coordinates of k are in the reciprocal axes of the conventional cell.", "The remaining notes are on the crystal's structure and ground state.", "In a wide-gap oxide of Ti, V, Nb, Ta, Mo or W, the gap in r²SCAN is typically 0 to 15% below the measured edge of absorption, by our tests."], "values": {"r²SCAN_gap_without_the_coupling_eV": 4.86, "r²SCAN_gap_with_the_coupling_eV": 4.85, "valence_top_at": "near k = (0.17, 0, 0)", "conduction_bottom_at": "near k = (0.5, 0, 0)", "valence_spin_splitting_meV": 0, "valence_spin_splitting_coefficient_α_eV_Å": 0, "conduction_spin_splitting_meV": 0, "conduction_spin_splitting_coefficient_α_eV_Å": 0}, "measured": ["Measured: optical gap 4.57 eV (absorption edge from [F(R)hv]^2 plot, UV-Vis diffuse reflectance)."], "structure": {"origin_choice": 2, "cell": {"a": 9.067}, "sites": [["Na", "16c", 0, 0, 0], ["Mo", "8b", 0.375, 0.375, 0.375], ["O", "32e", 0.2621, 0.2621, 0.2621]], "relaxed_in": "r²SCAN", "starting_structure": "a measured one from the Crystallography Open Database"}, "ground_state": {"method": "r²SCAN", "program": "dft", "energy_above_hull_meV_per_atom": 0, "magnetic_order": "none"}, "notes_on_the_results": {"notes": ["Without the coupling, the valence edge at Γ is a threefold level. With it, the second pair of levels there lies under 1 meV lower than the first, and the third 15 meV lower. The closest fit to one threefold level has a split-off energy of 15 meV. That doesn't count as a value, since without the coupling another level lies only 40 meV beyond it, and may be among those pairs.", "Without the coupling, the conduction edge isn't a threefold level that lies clear of the other bands, so it gets no split-off energy."]}, "run_times": {"this_property": ["r²SCAN+SOC single point with band energies (14 atoms, 4×4×4 k-mesh, with a search for the band edges over many further k-points): 6 s on 16 vCPUs (AMD EPYC)."]}}